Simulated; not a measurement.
{"formula": "Y2MoMnSi2C", "space_group": "Cm", "property": "magnetic ground state among collinear orders", "method": {"name": "r²SCAN", "program": "dft", "known_error": "On metals of V to Ni other than oxides and halides in our tests, it told rightly whether a magnet has a net moment or is an antiferromagnet in 82 of 96, made strong magnets' net moments 14% too large on average, and gave moments to 13 of 22 that have no magnetic order. Its competing phases and elements may have used any of our builds. Put on one zero, their energies agreed within 0.13 meV per atom in nine of ten, but about one magnetic run in fifty ended in another state."}, "notes": ["The moments are spins alone, and a site's is that within a sphere whose radius is about 0.4 of its atom's shortest bond.", "A label such as Si1 counts that element's sites, in the structure's order.", "Plain r²SCAN's moments in the antiferromagnetic metals that we tested were about right where the measured ones are large, but 1 to 2 μB too high where those are about 2 μB or less. Plain r²SCAN also gives moments, small or large, to many metals that have no magnetic order."], "caution": "Some of these results are doubtful; see the notes after them.", "structure": {"cell": {"a": 10.863, "b": 3.835, "c": 7.048, "beta": 126.08}, "sites": [["Y", "2a", 0, 0, 0], ["Y", "2a", 0.1411, 0, 0.5886], ["Mo", "2a", 0.3667, 0, 0.2129], ["Mn", "2a", 0.7744, 0, 0.3753], ["Si", "2a", 0.4267, 0, 0.6158], ["Si", "2a", 0.7046, 0, 0.9641], ["C", "2a", 0.5741, 0, 0.2955]], "relaxed_in": "r²SCAN", "starting_structure": "a calculated one from the Open Quantum Materials Database"}, "values": {"magnetic_order": "antiferromagnetic", "kind_of_order_is_decided_in_this_method": true, "net_moment_μB_per_formula_unit": 0.0, "site_moments_μB": {"Mo": [0.09, -0.09], "Mn": [2.22, -2.22], "Si1": [0.05, -0.05], "C": [0.1, -0.1]}, "list_of_orders": [{"order": "the ground state's order (spins opposed in none of the Mn–Mn pairs at 3.84 Å, none at 5.76 Å, all at 6.14 Å and all at 7.05 Å)", "energy_meV_per_magnetic_atom": -18.4}, {"order": "parallel spins", "energy_meV_per_magnetic_atom": 0}, {"order": "spins opposed in none of the Mn–Mn pairs at 3.84 Å, all at 5.76 Å, all at 6.14 Å and none at 7.05 Å", "energy_meV_per_magnetic_atom": 46}, {"order": "spins opposed in none of the Mn–Mn pairs at 3.84 Å, all at 5.76 Å, none at 6.14 Å and all at 7.05 Å", "energy_meV_per_magnetic_atom": 62}, {"order": "spins opposed in all of the Mn–Mn pairs at 3.84 Å, half at 5.76 Å, half at 6.14 Å and none at 7.05 Å", "energy_meV_per_magnetic_atom": 93}]}, "ground_state": {"method": "r²SCAN", "program": "dft", "energy_above_hull_meV_per_atom": 21}, "notes_on_the_results": {"notes": ["By their coarse meshes of k-points, the list's energies can be several meV off.", "Spins are parallel out to 5.76 Å, and opposed in all of the Mn–Mn pairs at 6.15 Å and in all at 7.05 Å. The spins form alternating (001) layers, 5.7 Å apart.", "This is the lowest state found from 11 collinear starts. The list's distances and energies, per Mn, are from rougher runs with fewer k-points, on the structure relaxed from parallel spins. With the two compared states relaxed and with the full k-points, this state lies 19.8 meV per Mn below parallel spins. The list leaves out further states, from +100 up."]}}